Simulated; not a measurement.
{"formula": "MgGa2Ge", "space_group": "P4/mmm", "property": "Bader charges", "method": {"name": "r²SCAN, with Bader's analysis of the density", "program": "our DFT code", "known_error": "In our tests on over 100 crystals, our DFT code's and VASP's mean charges of an element differed by 0.01 e in the median, and by about 0.3 e at most, in perchlorates, where our DFT code's match a calculation with all the electrons."}, "notes": ["A Bader charge is not an oxidation state: in a salt it's usually smaller, and in an alloy it also counts how the atoms share the space.", "Our own script averages the atoms' charges, and gives any maximum of the density on a bond between two like atoms of a non-metal or metalloid to those atoms.", "Electrons between the atoms, as in an electride, count as an atom's unless the density has a maximum there."], "values": {"mean_charges_e": {"Mg": 1.6, "Ga": -0.33, "Ge": -0.94}, "mean_basin_volumes_Å3": {"Mg": 6.2, "Ga": 20.5, "Ge": 25.1}}, "structure": {"cell": {"a": 4.043, "c": 4.42}, "sites": [["Mg", "1a", 0, 0, 0], ["Ga", "2e", 0, 0.5, 0.5], ["Ge", "1c", 0.5, 0.5, 0]], "relaxed_in": "r²SCAN", "starting_structure": "a calculated one from the Alexandria database"}, "ground_state": {"method": "r²SCAN", "program": "our DFT code", "energy_above_hull_meV_per_atom": 171, "magnetic_order": "none"}, "run_times": {"this_property": ["Our DFT code, r²SCAN single point with Bader charges (4 atoms, 2,816 k-points): 26 s on 4 vCPUs (Intel Xeon)."]}}